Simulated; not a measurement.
{"formula": "Sc6Mo7", "space_group": "R-3m", "property": "plasma frequency and Fermi velocity", "method": {"name": "r²SCAN", "program": "The DFT code and BoltzTraP2 26.3.1", "known_error": "In our tests on 28 metals, its plasma frequencies missed the measured ones by 13% in the median and were mostly too high, most of all in the magnets Fe and FeSn, at 1.7 and 2.6 times the measured."}, "notes": ["BoltzTraP2 interpolated the bands from 663 irreducible k-points. The sums over the Fermi surface are at 300 K, without spin–orbit coupling. The plasma frequency is Drude's, unscreened. All electrons are taken to have one mean free path λ, which isn't calculated. Correlations that make electrons heavier are left out."], "structure": {"cell": {"a": 5.371, "c": 29.597}, "sites": [["Sc", "6c", 0, 0, 0.1681], ["Sc", "6c", 0, 0, 0.3498], ["Sc", "6c", 0, 0, 0.4514], ["Mo", "3a", 0, 0, 0], ["Mo", "18h", 0.1647, 0.8353, 0.7412]], "relaxed_in": "r²SCAN", "starting_structure": "a calculated one from the Alexandria database"}, "values": {"plasma_frequency_eV": 4.08, "rms_fermi_velocity_1e5_m_per_s": 3.23, "resistivity_times_mean_free_path_1e-16_ohm_m2": 10.4, "lowest_plasma_frequency_eV": 2.43, "highest_plasma_frequency_eV": 4.69, "resistivity_times_mean_free_path_along_best_axis_1e-16_ohm_m2": 8.07, "resistivity_times_mean_free_path_along_worst_axis_1e-16_ohm_m2": 25.4}, "ground_state": {"method": "r²SCAN", "program": "dft", "energy_above_hull_meV_per_atom": 99, "magnetic_order": "none"}, "notes_on_the_results": {"notes": ["The plasma frequency is 4.69 eV in the ab plane and 2.43 along c, with a root mean square of 4.08. On their own k-mesh, these sums have 1.16 states per eV and atom at the Fermi level.", "The resistivity times λ is 8.07 × 10⁻¹⁶ Ω m² in the ab plane and 25.4 along c, with a harmonic mean of 10.4."]}, "run_times": {"this_property": ["r²SCAN single point with band energies, 7 runs (13 atoms, 242 k-points): from 10 s (bands at 48 k-points) to 50 s (bands at 663 k-points) on 16 vCPUs, summing to 2.9 min.", "BoltzTraP2, band interpolation and Boltzmann transport, 4 runs (13 atoms, 14 bands): from 4 s (48 irreducible k-points) to 7 s (663 irreducible k-points) on 4 vCPUs (Intel Xeon), summing to 19 s.", "Together these used 47 vCPU-minutes."]}}